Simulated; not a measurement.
{"fragment": "RuCl4", "formula": "RuCl4", "covered_by": "Si*, 12 in the cell, or 11.8 a nm²", "face": "Ru(0001)", "about": "Part of a network of reactions for the thermal atomic layer deposition of Ru on itself. The slab was cut from the crystal at rev-vdW-DF2's lattice (a = 2.711, c = 4.276 Å), and is 6.4 Å thick, with its lowest 50% of atoms held. In rev-vdW-DF2's tests of this slab with Cl, CO and an adatom, a finer k-mesh than the energies' moved an energy of adsorption by up to 0.01 eV (0.5%), a wider cell (where the site was the same) by 0.01 eV (0.6%), and more held layers by 0.07 eV (3.3%), where the percentages are of those energies' mean size.", "method": "Plane-wave PAW DFT in our DFT code. rev-vdW-DF2 made the structures and vibrations, from starts that learned potentials proposed, and r²SCAN+rVV10, optB88-vdW and RPBE are single points on those structures. optB88-vdW is close kin to rev-vdW-DF2, so their agreement shows little. RPBE has no dispersion, so it binds large fragments too weakly, to the slab and to each other. A star marks what is adsorbed. Energies are electronic, with no zero-point energy unless they say so. PET-MAD ran with D3 dispersion. The slab is Ru64, with its lowest 32 atoms held, in a cell of 1.02 nm² by 25 Å, with a dipole correction. Its k-mesh is 2×2 shifted for structures and 3×3 shifted for energies, which are extrapolated from a Gaussian smearing of 0.2 eV. Each energy had a search for lower electronic states. rev-vdW-DF2's also tested for a magnet, and the other methods have spin only where it found one. In a bond or a structure the slab's atoms are marked (s) and the layer's (l), and z is from the slab's highest atom under the layer alone. Atoms count as bonded within 1.22 times the sum of their covalent radii plus 0.1 Å, and hollows of different stacking aren't told apart. Wavenumbers are with the slab held still, so by the reduced mass the stretch of a bond to one of its atoms is too low, by up to about half where that atom is much the lighter. The layer is held still too, so the stretch of a heavy atom's bond to one of its light atoms can be several times too low. The layer serves as the surface. Its atoms stay near their places in the lowest arrangement found in which all touch the slab, and none of the slab's moves by over about 1.8 Å. Each energy is taken against that layer alone. Whatever the equation names is added to the whole layer. Whether such a layer would form, or last at a process's temperature, isn't tested here.", "the_layer_alone_in_rev-vdW-DF2": {"copies_by_their_bonds": {"Si to 3 Ru": 12}, "contacts_of_bonding_length_between_copies": {"Si–Si": 16}}, "known_errors": ["Against 9 binding energies of H, O and small molecules on Ru, Rh and Ir, derived from measurements, the mean absolute error was 0.33 eV (29% of the mean size) in rev-vdW-DF2, 0.49 (43%) in r²SCAN+rVV10, 0.33 (29%) in optB88-vdW and 0.29 (25%) in RPBE. In rev-vdW-DF2, all of them were too strong. RPBE's error is mostly that of NH₃ and two alkanes, which it binds too weakly or not at all. In rev-vdW-DF2, 7 differences between them of over 0.2 eV (0.61 on average) were 25% off, and 100% had the right sign. So rev-vdW-DF2 missed our pass mark (0.2 eV and 25%, with differences under 50% off and 85% right in sign). Trends between faces are barely tested. No measured case had a halogen, a precursor or a large ligand, or was on Mo or a compound.", "In all 26 whole reactions that were checked against tabulated enthalpies (of metal halides, carbonyls and RuO₄), all four methods put the way from the gaseous precursor to the film too far uphill, by a mean 1.6 to 1.9 eV a molecule (47% to 57% of the mean size). Their spread doesn't show this error, and how it's shared among the steps is unknown.", "That check is of clean faces. Among spectators only two values were checked, water's binding among O on Ru and CO's barrier to burning among O on Rh (with 0.44 of a layer, against the measured 0.5), and the mean absolute error was 0.18 eV (20% of the mean size) in rev-vdW-DF2, 0.33 (37%) in r²SCAN+rVV10, 0.18 (21%) in optB88-vdW and 0.27 (30%) in RPBE. These are too few for a pass.", "A lower arrangement may exist. A fragment that is no step's reactant has seldom had such a start.", "Of 161 random states and tops on covered faces, a search twice as long from another seed found one lower by over 0.1 eV for 29 (18%), by 1.12 eV at most, and only a higher one for 25. It found one for 1 of the 2 that had none.", "In 14 random cases with no spin in the narrower cells, VASP's r²SCAN+rVV10 gave the saddles' heights over their two ends within 0.008 eV of this program's on average (1.0% of their mean size), and 0.04 eV at worst."], "search": "The learned potential PET-MAD relaxed 112 starts, and then 96 changes to the lowest. The starts brought the free molecule down onto the layer, and as that could bond its centre to the surface, 72 more were docked. Another learned potential relaxed the lowest again, with more starts. DFT relaxed 5 of the proposed structures.", "reaction": "RuCl4(g) → RuCl4*", "its_energy_eV": {"covered": {"rev-vdW-DF2": -5.38, "r²SCAN+rVV10": -6.16, "optB88-vdW": -5.25, "RPBE": -3.71, "range": "2.45 eV, 48% of their mean size (0.91 eV without RPBE)", "signs": "agree"}, "clean": {"rev-vdW-DF2": -6.16, "r²SCAN+rVV10": -6.74, "optB88-vdW": -6.04, "RPBE": -3.91}}, "rise_from_the_clean_face_eV": {"rev-vdW-DF2": 0.78, "r²SCAN+rVV10": 0.58, "optB88-vdW": 0.79, "RPBE": 0.19, "range": "0.60 eV, 103% of their mean size (0.21 eV without RPBE)", "signs": "agree"}, "in_rev-vdW-DF2": {"bonded": "Ru to 1 Si; Cl to 1 Si (×4)", "bonded_on_the_clean_face": "Ru to 3 Ru; Cl to 1 Ru (×2); Cl to 2 Ru (×2)", "bonds_to_the_slab_Å": {"Ru1–Si(l)": [2.2], "Cl2–Si(l)": [2.29], "Cl3–Si(l)": [2.26], "Cl4–Si(l)": [2.2], "Cl5–Si(l)": [2.25]}, "own_bonds_Å": {"Ru1–Cl2": 2.38, "Ru1–Cl3": 2.35, "Ru1–Cl4": 2.44, "Ru1–Cl5": 2.4}, "bader_charge_e": -2.36, "bader_charges_e": {"Ru1": 0.08, "Cl2": -0.59, "Cl3": -0.6, "Cl4": -0.64, "Cl5": -0.61}, "work_function_eV": {"the_layer_alone": 5.14, "with_it": 4.74}, "structure_Å": "Ru1 0.00 0.00 3.51; Cl2 -1.88 -1.46 3.52; Cl3 -1.47 1.83 3.57; Cl4 1.72 1.72 3.52; Cl5 1.56 -1.83 3.53; Si(l) 0.02 -0.10 1.32; Si(l) -2.62 -1.59 1.35; Si(l) -1.74 2.45 1.41; Si(l) 1.64 2.23 1.38; Si(l) 1.52 -2.42 1.36"}, "notes": ["Each method takes the free molecule at its own lowest spin, with 0 unpaired electrons in rev-vdW-DF2, but 4 in r²SCAN+rVV10. On the surface they all began from rev-vdW-DF2's spin, so one that favours another may bind it too weakly, by up to several tenths of an eV."], "doubts": ["Some of these results are doubtful; see the notes after them."], "notes_on_the_results": {"doubts": ["On PET-MAD 14 of 112 starts of RuCl4* broke up, so it may split as it lands. Its state is only the lowest that stayed whole.", "On PET-MAD 47 of 112 starts of RuCl4* on the clean face broke up, so it may split as it lands. Its state is only the lowest that stayed whole."]}, "run_times": ["a search for a fragment's layers with the learned potential PET-MAD (86 atoms): 1,168 s on 16 vCPUs (AMD EPYC).", "anneals by molecular dynamics, and relaxations with a learned potential, and not DFT (76 atoms): 113 s on one shared H100.", "relaxations with a learned potential, and not DFT, 2 runs (76 to 81 atoms): 2 to 24 s each on one shared H100.", "rev-vdW-DF2 relaxation of a slab in our DFT code, 10 runs (76 to 81 atoms): 38 to 275 s each on 16 vCPUs (AMD EPYC, Intel Xeon).", "rev-vdW-DF2 single point on a slab in our DFT code, with a search for lower electronic states, 4 runs (76 to 81 atoms): 16 to 359 s each on 16 vCPUs (AMD EPYC).", "a search for a fragment's poses with the learned potential PET-MAD (81 atoms): 1,362 s on 16 vCPUs (AMD EPYC).", "r²SCAN+rVV10 single point on a slab in our DFT code, with a search for lower electronic states, 2 runs (76 to 81 atoms): 120 to 182 s each on 16 vCPUs (AMD EPYC).", "optB88-vdW single point on a slab in our DFT code, with a search for lower electronic states, 2 runs (76 to 81 atoms): 33 to 61 s each on 16 vCPUs (AMD EPYC).", "RPBE single point on a slab in our DFT code, with a search for lower electronic states, 2 runs (76 to 81 atoms): 46 to 130 s each on 16 vCPUs (AMD EPYC, Intel Xeon).", "rev-vdW-DF2 force constants of an adsorbate by finite differences in our DFT code (81 atoms): 650 s on 16 vCPUs (Intel Xeon)."]}